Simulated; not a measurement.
{"formula": "Sr2Au3ZnSn4", "space_group": "P-4m2", "property": "plasma frequency and Fermi velocity", "method": {"name": "r²SCAN", "program": "The DFT code and BoltzTraP2 26.3.1", "known_error": "In our tests on 28 metals, its plasma frequencies missed the measured ones by 13% in the median and were mostly too high, most of all in the magnets Fe and FeSn, at 1.7 and 2.6 times the measured."}, "notes": ["BoltzTraP2 interpolated the bands from 1350 irreducible k-points. The sums over the Fermi surface are at 300 K, without spin–orbit coupling. The plasma frequency is Drude's, unscreened. All electrons are taken to have one mean free path λ, which isn't calculated. Correlations that make electrons heavier are left out."], "values": {"plasma_frequency_eV": 4.86, "rms_fermi_velocity_1e5_m_per_s": 8.53, "resistivity_times_mean_free_path_1e-16_ohm_m2": 18.4, "lowest_plasma_frequency_eV": 3.8, "highest_plasma_frequency_eV": 5.31, "resistivity_times_mean_free_path_along_best_axis_1e-16_ohm_m2": 15.3, "resistivity_times_mean_free_path_along_worst_axis_1e-16_ohm_m2": 30.7}, "structure": {"cell": {"a": 4.607, "c": 11.694}, "sites": [["Sr", "2g", 0, 0.5, 0.243], ["Au", "1a", 0, 0, 0], ["Au", "2g", 0, 0.5, 0.6407], ["Zn", "1b", 0.5, 0.5, 0], ["Sn", "1c", 0.5, 0.5, 0.5], ["Sn", "1d", 0, 0, 0.5], ["Sn", "2g", 0, 0.5, 0.8698]], "relaxed_in": "r²SCAN", "starting_structure": "a calculated one from the Alexandria database"}, "ground_state": {"method": "r²SCAN", "program": "dft", "energy_above_hull_meV_per_atom": 0, "magnetic_order": "none"}, "notes_on_the_results": {"notes": ["The plasma frequency is 5.31 eV in the ab plane and 3.80 along c, with a root mean square of 4.86. On their own k-mesh, these sums have 0.31 states per eV and atom at the Fermi level.", "The resistivity times λ is 15.3 × 10⁻¹⁶ Ω m² in the ab plane and 30.7 along c, with a harmonic mean of 18.4."]}, "run_times": {"this_property": ["r²SCAN single point with band energies (10 atoms, 196 k-points, bands at 40 k-points): 28 s on 4 vCPUs (AMD EPYC).", "r²SCAN single point with band energies, 8 runs (10 atoms, 196 k-points): from 14 s (bands at 92 k-points) to 64 s (bands at 1,350 k-points) on 16 vCPUs (AMD EPYC), summing to 4.7 min.", "BoltzTraP2, band interpolation and Boltzmann transport, 5 runs (10 atoms, 5 bands): from 6 s (40 irreducible k-points) to 21 s (1,350 irreducible k-points) on 4 vCPUs (AMD EPYC), summing to 55 s.", "Together these used 80 vCPU-minutes."]}}